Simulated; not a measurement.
{"formula": "Bi(SH)S", "space_group": "Pnma", "property": "effective masses", "method": {"name": "r²SCAN+rVV10 without spin–orbit coupling or phonons, as the bare bands' conductivity masses, averaged over each edge's carriers at 300 K", "program": "The DFT code and BoltzTraP2 26.3.1", "known_error": "Without spin–orbit coupling, masses in compounds of Tl, Pb, Bi, Po or At can be far off, and in our tests on two lead chalcogenides were about four times the measured ones or more."}, "notes": ["A carrier's mass is the harmonic mean over directions.", "The distance to the next band is the least at one k-point, among the states within 0.1 eV of the edge.", "Spin–orbit coupling on its heavy atoms can change the masses markedly.", "Coordinates of k are in the reciprocal axes of the conventional cell.", "The remaining notes are on the crystal's structure and ground state.", "Without spin–orbit coupling, the gap in r²SCAN+rVV10 of a compound of Pb, Bi or Po can be far wider than the real one, as it is in PbTe and Bi₂Te₃.", "With spin–orbit coupling a gap in r²SCAN+rVV10 is usually too narrow, so it needn't be nearer the real one than the gap without."], "caution": "Some of these results are doubtful; see the notes after them.", "structure": {"cell": {"a": 7.361, "b": 4.002, "c": 11.406}, "sites": [["Bi", "4c", 0.1251, 0.25, 0.128], ["H", "4c", 0.422, 0.25, 0.858], ["S", "4c", 0.0479, 0.25, 0.7281], ["S", "4c", 0.3005, 0.25, 0.4652]], "relaxed_in": "r²SCAN+rVV10", "starting_structure": "a guess, made by putting other elements into another crystal's structure, and relaxing or resizing it with learned potentials"}, "values": {"electron_mass_mₑ": 0.44, "electron_masses_by_direction_mₑ": {"along b": 0.23, "along c": 0.72, "along a": 1.0}, "electron_density_of_states_mass_mₑ": 1.2, "effective_density_of_conduction_states_at_300_K_per_cm3": 3.5e+19, "conduction_bottom_at": "near k = (0.21, 0, 0.2)", "distance_to_the_next_conduction_band_eV": 0.16, "hole_mass_mₑ": 0.83, "hole_masses_by_direction_mₑ": {"along b": 0.47, "along c": 0.99, "along a": 2.0}, "hole_density_of_states_mass_mₑ": 2.2, "effective_density_of_valence_states_at_300_K_per_cm3": 8.3e+19, "valence_top_at": "near k = (0.19, 0.27, 0.02)", "distance_to_the_next_valence_band_eV": 0.16}, "ground_state": {"method": "r²SCAN+rVV10", "program": "dft", "energy_above_hull_meV_per_atom": 0, "magnetic_order": "none"}, "notes_on_the_results": {"notes": ["With spin–orbit coupling the conduction bottom is at Γ, so the electrons' masses may differ from these."]}, "run_times": {"this_property": ["r²SCAN+rVV10 single point with band energies, 6 runs (16 atoms, 24 k-points): from 10 s (bands at 40 k-points) to 81 s (bands at 320 k-points) on 16 vCPUs (Intel Xeon), summing to 2.7 min.", "r²SCAN+rVV10 single point with band energies (16 atoms, 24 k-points, bands at 2 k-points): 7 s on 4 vCPUs (AMD EPYC).", "BoltzTraP2, band interpolation and Boltzmann transport (16 atoms, 6 bands, 748 irreducible k-points): 18 s on 4 vCPUs (AMD EPYC).", "Together these used 45 vCPU-minutes."]}}